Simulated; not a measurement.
{"formula": "Pt2MnIn", "space_group": "Pmmn", "property": "altermagnetism and spin splitting", "method": {"name": "r²SCAN", "program": "dft", "known_error": "Its classing of a given order agreed with a second analysis for all 137 antiferromagnets in our tests, so it is as sure as the calculated order and structure."}, "notes": ["In the calculated order, spins are opposed in half of the Mn–Mn pairs at 4.28 Å and in half at 4.59 Å. The real crystal's pattern can be another.", "The values leave out spin–orbit coupling.", "The remaining notes are on the crystal's structure and ground state.", "r²SCAN can give a metal moments that are too large, or that the real one lacks, and can choose the wrong order."], "caution": "The crystal's structure or ground state is in some doubt; see the notes after the results.", "structure": {"origin_choice": 2, "cell": {"a": 4.698, "b": 5.792, "c": 4.787}, "sites": [["Pt", "4e", 0.25, 0.5001, 0.2079], ["Mn", "2a", 0.25, 0.25, 0.7203], ["In", "2b", 0.25, 0.75, 0.7061]], "relaxed_in": "r²SCAN", "starting_structure": "a calculated one from the Alexandria database"}, "values": {"is_altermagnet": false, "largest_spin_moment_within_a_sphere_μB": 4.15}, "ground_state": {"method": "r²SCAN", "program": "dft", "energy_above_hull_meV_per_atom": 70, "magnetic_order": "antiferromagnetic", "kind_of_order_is_decided_in_this_method": false}, "notes_on_the_results": {"notes": ["It isn't an altermagnet, since a translation takes one spin's atoms to the other's, which makes the two spins' bands the same at every k-point. None of the orders that were searched is one.", "The remaining notes are on the crystal's structure and ground state.", "The magnetic order is undecided, since the lowest states are too close to rank with confidence."]}}